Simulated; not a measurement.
{"formula": "C15H18N2", "space_group": "P-1", "property": "band gap", "method": {"name": "HSE06, without phonons or spin–orbit coupling, but for the values that name the coupling", "program": "dft", "known_error": ""}, "notes": ["HSE06's band edges were sought on its k-mesh, at points where the ground state's bands lie at or near their edges, and where its own levels pointed to a narrower gap. So a place that symmetry doesn't fix is usually taken from those bands, and is only rough.", "Coordinates of k are in the reciprocal axes of the conventional cell."], "structure": {"cell": {"a": 7.258, "b": 7.995, "c": 10.759, "alpha": 81.4, "beta": 77.14, "gamma": 86.98}, "sites": [["C", "2i", 0.0125, 0.2333, 0.4699], ["C", "2i", 0.0273, 0.5249, 0.6823], ["C", "2i", 0.0913, 0.3525, 0.3644], ["C", "2i", 0.1772, 0.7506, 0.4752], ["C", "2i", 0.1961, 0.9301, 0.1273], ["C", "2i", 0.2203, 0.52, 0.6219], ["C", "2i", 0.2209, 0.2277, 0.0084], ["C", "2i", 0.2357, 0.0541, 0.0059], ["C", "2i", 0.2485, 0.5301, 0.9073], ["C", "2i", 0.2578, 0.3449, 0.8965], ["C", "2i", 0.2987, 0.3499, 0.3066], ["C", "2i", 0.2897, 0.9984, 0.8863], ["C", "2i", 0.3061, 0.2853, 0.7765], ["C", "2i", 0.3242, 0.11, 0.7717], ["C", "2i", 0.3803, 0.0401, 0.6467], ["H", "2i", 0.0285, 0.5722, 0.2385], ["H", "2i", 0.098, 0.134, 0.5105], ["H", "2i", 0.1063, 0.5844, 0.9102], ["H", "2i", 0.0923, 0.8383, 0.1224], ["H", "2i", 0.1386, 0.9938, 0.211], ["H", "2i", 0.1808, 0.2746, 0.1005], ["H", "2i", 0.2412, 0.8371, 0.3906], ["H", "2i", 0.2893, 0.5515, 0.9954], ["H", "2i", 0.3025, 0.8635, 0.8817], ["H", "2i", 0.3393, 0.4623, 0.2364], ["H", "2i", 0.2912, 0.9343, 0.6459], ["H", "2i", 0.3724, 0.1358, 0.5647], ["H", "2i", 0.3251, 0.8603, 0.1425], ["H", "2i", 0.3403, 0.2385, 0.2579], ["H", "2i", 0.3419, 0.6013, 0.8252], ["H", "2i", 0.3811, 0.3452, 0.3807], ["H", "2i", 0.471, 0.3897, 0.5964], ["H", "2i", 0.4743, 1.0092, 0.3684], ["N", "2i", 0.2935, 0.6319, 0.5182], ["N", "2i", 0.3438, 0.3999, 0.6611]], "relaxed_in": "r²SCAN+rVV10", "starting_structure": "a measured one from the Crystallography Open Database"}, "values": {"band_gap_eV": 3.97, "gap_type": "indirect", "valence_top_at": "near k = (0.29, 0.29, 0.49)", "conduction_bottom_at": "near k = (−0.13, 0.31, 0.09)", "least_direct_gap_eV": 4.02, "least_direct_gap_at": "near k = (−0.17, 0.42, 0.06)", "band_gap_with_spin_orbit_eV": 3.97}, "ground_state": {"method": "r²SCAN+rVV10", "program": "dft", "energy_above_hull_meV_per_atom": 115, "band_gap_eV": 3.2, "magnetic_order": "none"}, "notes_on_the_results": {"notes": ["Spin–orbit coupling doesn't change the gap in r²SCAN on this structure, and so is taken not to change HSE06's.", "The remaining notes are on the crystal's structure and ground state.", "Its volume ends 7% smaller than in the measured structure from which it began. The calculation leaves out thermal and zero-point expansion."]}, "run_times": {"this_property": ["HSE06 single point with band energies (70 atoms, 12 k-points, bands at 9 k-points): 36 s on 32 vCPUs (Intel Xeon).", "r²SCAN single point, 2 runs (70 atoms): 10 s (18 k-points) and 17 s (72 k-points) on 16 vCPUs.", "r²SCAN single point with band energies, 3 runs (70 atoms, 18 k-points): from 15 s (bands at 15 k-points) to 22 s (bands at 39 k-points) on 16 vCPUs, summing to 59 s.", "r²SCAN+SOC single point with band energies (70 atoms, 18 k-points, with a search for the band edges over many further k-points): 20 s on 16 vCPUs (AMD EPYC).", "Together these used 47 vCPU-minutes.", "Of these, the runs added for a study of the band edges with spin–orbit coupling (methods run: r²SCAN, r²SCAN+SOC) used 28 vCPU-minutes.", "A calculation may also rest on runs that weren't added for it."]}}